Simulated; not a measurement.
{"formula": "Sr2YCu2NbO8", "space_group": "P4/mmm", "property": "magnetic ground state among collinear orders", "method": {"name": "r²SCAN", "program": "dft", "known_error": "On insulators without a U in our tests, it told rightly whether a magnet has a net moment or is an antiferromagnet in 124 of 135, missed measured ordered moments by 0.4 μB on average, and gave an order to 9 of 22 that really have none."}, "notes": ["The moments are spins alone, and a site's is that within a sphere whose radius is about 0.4 of its atom's shortest bond."], "caution": "Some of these results are doubtful; see the notes after them.", "structure": {"cell": {"a": 3.891, "c": 11.519}, "sites": [["Sr", "2g", 0, 0, 0.299], ["Y", "1a", 0, 0, 0], ["Cu", "2h", 0.5, 0.5, 0.1369], ["Nb", "1d", 0.5, 0.5, 0.5], ["O", "2e", 0, 0.5, 0.5], ["O", "2h", 0.5, 0.5, 0.3296], ["O", "4i", 0, 0.5, 0.1248]], "relaxed_in": "r²SCAN", "starting_structure": "a calculated one from the Open Quantum Materials Database"}, "values": {"magnetic_order": "antiferromagnetic", "kind_of_order_is_decided_in_this_method": true, "net_moment_μB_per_formula_unit": 0.0, "site_moments_μB": {"Cu": [0.51, -0.51]}, "list_of_orders": [{"order": "the ground state's order (spins opposed in all of the Cu–Cu pairs at 3.15 Å, all at 3.89 Å and all at 8.37 Å)", "energy_meV_per_magnetic_atom": -79}, {"order": "spins opposed in all of the Cu–Cu pairs at 3.15 Å, all at 3.89 Å and none at 8.37 Å", "energy_meV_per_magnetic_atom": -79}, {"order": "spins opposed in none of the Cu–Cu pairs at 3.15 Å, all at 3.89 Å and all at 8.37 Å", "energy_meV_per_magnetic_atom": -66}, {"order": "spins opposed in none of the Cu–Cu pairs at 3.15 Å, all at 3.89 Å and none at 8.37 Å", "energy_meV_per_magnetic_atom": -66}, {"order": "parallel spins (0.2 μB on Cu)", "energy_meV_per_magnetic_atom": 0}]}, "ground_state": {"method": "r²SCAN", "program": "dft", "energy_above_hull_meV_per_atom": 43}, "notes_on_the_results": {"notes": ["By their coarse meshes of k-points, the list's energies can be several meV off.", "Spins are opposed in all of the Cu–Cu pairs at 3.15 Å and in all at 3.89 Å. The spins form (112) layers 1.1 to 1.4 Å apart, two up and two down. The pairs that O bridges at over 140° are Cu–O–Cu at 3.89 Å (172°), all opposed.", "This is the lowest state found from ten collinear starts. The list's distances and energies, per Cu, are from rougher runs with fewer k-points, on the structure relaxed from parallel spins. With the full k-points, and relaxed only where that promised a gain, this state lies 79 meV per Cu below parallel spins. The list leaves out further states, from +5.8 up. In the list, the state at 0 is a metal.", "Without a U, the gap in r²SCAN of a compound with moments on an open d shell can be several times too narrow."]}}